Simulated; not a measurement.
{"formula": "LaCoGe3", "space_group": "I4mm", "property": "sound speeds, the Debye temperature, and rough estimates of the thermal conductivity", "method": {"name": "Christoffel's equation for sound, starting from the crystal as relaxed in PBE", "program": "dft", "run_in": "PBE", "by_quantity": ["Debye temperature, longitudinal speed of sound, transverse speed of sound: PBE, from the elastic constants"], "in_general": "The elastic constants, from strained cells in the ground state's own method, give the speeds and the Debye temperature. Cahill's model gives the conductivity of a glass, and Slack's formula a rough one for the crystal, with no scattering calculated and the anharmonicity guessed from Poisson's ratio. In our test on 51 measured crystals, with r²SCAN's elastic constants, Slack's was typically off by a factor of 2.6, either way. The ground state's own program gives the stresses. Our own scripts fit the elastic constants to them, and apply the published formulas."}, "values": {"longitudinal_sound_speed_of_a_polycrystal_in_km/s": 4.78, "shear_sound_speed_of_a_polycrystal_in_km/s": 2.73, "Debye_mean_of_the_sound_speeds_in_km/s": 3.03, "highest_sound_speed_in_any_direction_in_km/s": 4.9, "lowest_sound_speed_in_any_direction_in_km/s": 2.59, "acoustic_impedance_of_a_polycrystal_in_MRayl": 34.9, "Debye_temperature_from_the_elastic_constants_in_K": 338, "least_lattice_thermal_conductivity_at_300_K_by_Cahill's_model_in_W/(m_K)": 0.74, "lattice_thermal_conductivity_at_300_K_by_Slack's_formula_in_W/(m_K)": null}, "structure": {"cell": {"a": 4.366, "c": 9.934}, "sites": [["La", "2a", 0, 0, 0], ["Co", "2a", 0, 0, 0.3344], ["Ge", "2a", 0, 0, 0.5667], ["Ge", "4b", 0, 0.5, 0.2418]], "relaxed_in": "PBE", "starting_structure": "a measured one from the Crystallography Open Database"}, "notes_on_the_results": {"notes": ["Sound, from the elastic constants by the DFT code's PBE: in a polycrystal 4.78 km/s lengthwise and 2.73 in shear, from a bulk modulus of 94.6 GPa, a shear modulus of 54.2 GPa and a density of 7.29 g/cm³. Its acoustic impedance is 34.9 MRayl.", "The three waves' speeds in km/s are 4.90, 2.85 and 2.59 along a; 4.72, 2.59 and 2.59 along c. Over all directions they range from 2.59 to 4.90.", "Debye temperature: 338 K, from a mean speed of 3.03 km/s, which is over the single crystal's directions and weights the slowest waves most.", "Cahill's model gives 0.74 W/(m K) at 300 K for the conductivity that its lattice would have as a glass, which is roughly the least that it could have.", "In PBE it is a metal, whose electrons carry and scatter heat, so Slack's estimate is left out."]}, "run_times": {"this_calculation": ["PBE relaxation in a fixed cell for the elastic constants, 4 runs (5 atoms, 16×16×16 k-mesh): from 66 s to 3.2 min (both of those: 5 steps) on 16 vCPUs, summing to 8.3 min."]}}